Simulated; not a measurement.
{"material": "amorphous SiO₂/largely crystalline HfO₂ with an oxide layer of 50% Hg and 50% Lu", "family": "dipole layers between amorphous silica and largely crystalline hafnia", "design": {"dopant": "Lu", "codopant": "Hg", "share": 50}, "added_cations_1e14_per_cm2": {"Hg": 3.63, "Lu": 3.63}, "method": "Learned potentials made this structure. NEP89 quenched the two films, and PET-MAD relaxed them, and then, with every mass set to 25 u, melted the middle of the stack at 5000 K, held it at 3200 K for 4.5 ps, cooled it to 1400 K in 9 ps and then to 100 K, and relaxed it. r²SCAN at 500 eV (PAW, Γ point, dipole correction) then relaxed it for up to 12 steps, towards 0.12 eV/Å. Atoms tagged 0 stayed where the potentials put them, and those tagged 2 moved as one body. The undoped stacks' and crystalline oxides' values were calculated beforehand in the DFT code, with the same PAW files. A threshold shift is the vacuum step of a blank, which is the same stack with a layer of HfO₂, less this stack's.", "check_against_measurements": "This method missed its check: for six elements, differences between mean shifts were 0.32 V off, where 0.25 was allowed and predicting no change gives 0.44. That supports a large change's direction, and not its size. The other quantities are unchecked. No measured shift was compared for Hg. No measured shift was compared for Lu.", "limits": "There is no silicon channel, gate metal or fixed charge, and the layer was put at the interface by hand. The potentials have no explicit long-range electrostatics. PET-MAD's energies favour large dipoles more than r²SCAN's do, so it probably exaggerates differences between layers. The slab's free faces can set its gap. The melt's height is fixed by an assumed volume for each oxide, which the added thickness mostly repeats.", "note": "This is one small glass. Its step scatters from glass to glass by 0.6 to 1.2 V, depending on the layer, so only the mean of many is a prediction. A state's shares are as the DFT code divides it among the atoms, and another division would give other shares.", "zero_of_the_shifts": "The blank only adds HfO₂ to HfO₂, which should shift nothing, yet its vacuum step lies 0.26 ± 0.05 V from that of the stack with no layer, for an unknown cause. So the zero of these shifts is unsure by about that much, and those from the blank were mostly more negative than the measured ones.", "left_out_of_the_mean_because": "the gap was under 0.2 eV", "r2SCAN": {"vacuum_step_hafnia_less_silica_eV": -1.671, "slab_gap_eV": 0.019, "highest_filled_state_shares": {"O": 0.94, "Si": 0.02, "Hf": 0.01, "Hg": 0.01, "Lu": 0.02}, "lowest_empty_state_shares": {"O": 0.95, "Si": 0.01, "Hf": 0.03, "Hg": 0.0, "Lu": 0.01}, "threshold_shift_V": 0.243, "largest_force_left_eV_per_angstrom": 0.108, "dopants": {"Hg": {"effective_coordination_number": 2.06, "oxygen_bond_angstrom": 2.19, "share_of_its_oxygens_on_Si": 0.78, "share_of_its_oxygens_on_Hf": 0.0}, "Lu": {"effective_coordination_number": 4.9, "oxygen_bond_angstrom": 2.192, "share_of_its_oxygens_on_Si": 0.63, "share_of_its_oxygens_on_Hf": 0.42}}, "Si_O_Si_bridges": 40, "oxygens_on_one_Si": 16, "O_O_bonds": 0}, "structure_from_the_learned_potentials": {"cell_angstrom": [10.5, 10.5, 29.0], "elements": "O Si Si Si O O O Si O O O Si Si O Si O Si Si Si O Si O O Si O O O Si Si O O O O O Si O O Si O O Si O O O O Si O O Si O O O O Si O Si O O O Si Si O O Si O O O O O O O O O O O O O O O Hf O O O Hf O O O Hf O O Hf O Hf O O O O Hf O O O Hf O O Hf O O Hf Hf Hf O O O Hf O Hf O O O O O Hf Hf Hf Hf O O O Hf Hf O O Hf O O O Hf Hf Hf O Hf O O O O O O O Hg O Hg Hg Lu O O Lu O Lu O Lu O Hg", "tags": "001111000001101110010001101001100011101001111100110101001111100011011110122121111112121212212111211222211221211221212212121221111222122211212221111111111111111111", "positions_angstrom": [[3.377, 3.662, 5.841], [4.443, 4.417, 6.825], [7.394, 6.872, 8.842], [7.043, 10.056, 15.716], [7.577, 6.287, 10.349], [3.381, 6.554, 18.027], [4.053, 10.207, 8.29], [3.452, 9.07, 7.287], [10.32, 10.194, 5.655], [0.429, 7.787, 6.938], [9.6, 4.135, 7.152], [3.708, 0.501, 12.386], [4.955, 0.291, 9.554], [0.727, 4.237, 5.197], [6.998, 6.972, 16.337], [9.764, 7.242, 11.848], [0.78, 6.992, 11.213], [1.226, 7.245, 8.286], [0.24, 4.218, 8.271], [0.49, 2.876, 11.893], [5.361, 7.169, 6.769], [0.87, 9.965, 8.109], [9.397, 2.346, 5.164], [8.418, 6.22, 11.742], [0.84, 1.275, 9.847], [4.699, 8.564, 6.383], [4.29, 2.062, 12.628], [9.644, 3.925, 5.566], [10.428, 0.563, 8.785], [8.968, 4.682, 11.852], [9.079, 0.1, 9.495], [4.219, 6.012, 6.702], [7.773, 5.666, 7.797], [6.551, 6.678, 5.777], [1.577, 1.971, 11.065], [4.257, 4.615, 13.719], [10.06, 3.738, 9.63], [0.819, 9.331, 6.609], [7.126, 10.466, 14.111], [2.749, 7.837, 8.124], [1.814, 3.294, 6.044], [8.212, 8.27, 8.89], [4.977, 1.922, 9.57], [7.588, 6.664, 13.038], [1.834, 4.602, 16.238], [0.988, 4.123, 14.817], [6.019, 4.172, 6.432], [0.948, 5.666, 8.382], [7.869, 9.587, 9.834], [6.457, 10.242, 9.34], [9.992, 1.498, 7.531], [3.802, 10.128, 13.691], [1.41, 1.772, 5.633], [4.17, 3.319, 9.824], [2.364, 9.515, 6.159], [7.235, 5.285, 6.287], [2.888, 7.864, 15.369], [2.68, 2.957, 10.403], [0.722, 7.727, 9.76], [10.335, 4.157, 11.178], [3.858, 3.048, 13.856], [4.112, 3.984, 8.35], [5.928, 7.349, 8.297], [10.37, 1.303, 5.95], [4.792, 4.444, 10.814], [0.87, 5.461, 13.999], [1.483, 3.366, 7.642], [7.832, 9.28, 11.393], [4.387, 10.373, 11.028], [7.356, 8.423, 15.594], [0.879, 5.375, 11.059], [8.346, 4.826, 5.171], [6.976, 9.418, 18.212], [3.392, 5.26, 22.019], [10.391, 0.009, 22.016], [8.705, 1.348, 20.196], [6.89, 7.787, 21.828], [10.466, 6.762, 18.137], [5.17, 6.598, 20.142], [3.42, 8.079, 19.562], [5.0, 3.837, 19.809], [9.995, 1.637, 17.938], [10.024, 9.586, 14.27], [10.392, 3.786, 23.404], [3.93, 1.597, 17.969], [8.64, 2.492, 23.776], [8.307, 6.064, 16.517], [1.641, 1.122, 22.298], [2.5, 3.716, 18.584], [5.14, 7.744, 23.784], [3.392, 3.784, 23.401], [4.439, 2.324, 15.195], [5.143, 1.121, 22.298], [5.813, 6.349, 15.424], [1.727, 9.01, 19.877], [10.496, 4.248, 18.42], [3.39, 2.533, 21.815], [3.039, 2.766, 16.593], [5.133, 1.29, 20.216], [1.645, 4.932, 23.835], [3.391, 0.006, 22.013], [8.641, 6.378, 22.316], [1.64, 2.492, 23.769], [6.946, 4.426, 18.264], [1.581, 5.547, 18.31], [8.642, 10.189, 23.832], [10.392, 5.262, 22.023], [6.879, 8.046, 19.723], [10.39, 9.041, 23.411], [8.618, 0.125, 18.498], [1.741, 6.387, 20.131], [5.141, 2.491, 23.77], [10.384, 2.537, 21.817], [8.803, 5.356, 18.431], [5.142, 4.931, 23.834], [10.442, 8.251, 19.548], [10.382, 7.788, 21.829], [8.638, 7.746, 23.79], [5.57, 10.379, 16.279], [6.89, 2.535, 21.816], [6.886, 1.489, 18.319], [8.641, 1.125, 22.301], [6.881, 2.874, 19.693], [5.143, 6.373, 22.312], [6.893, 3.784, 23.404], [1.595, 1.647, 20.188], [5.162, 9.154, 20.014], [4.382, 4.401, 16.825], [5.288, 0.053, 18.466], [3.391, 9.04, 23.407], [6.893, 5.26, 22.02], [1.642, 10.187, 23.829], [10.302, 2.603, 19.626], [5.14, 10.187, 23.83], [1.638, 7.745, 23.782], [8.643, 4.933, 23.836], [5.131, 5.321, 18.44], [3.436, 2.437, 19.759], [6.891, 9.039, 23.41], [10.183, 9.49, 18.007], [1.641, 6.374, 22.312], [6.892, 0.007, 22.016], [3.389, 7.785, 21.827], [8.637, 9.157, 20.044], [8.481, 6.598, 19.991], [10.367, 3.019, 15.183], [8.302, 0.337, 16.352], [2.259, 3.099, 14.291], [1.08, 8.342, 14.581], [2.141, 0.829, 12.028], [3.527, 5.885, 11.52], [6.855, 4.693, 14.163], [3.501, 9.941, 15.781], [8.654, 3.848, 19.95], [6.376, 7.012, 17.886], [3.672, 5.894, 15.412], [3.742, 9.317, 17.931], [8.292, 8.782, 13.322], [2.005, 0.992, 16.142], [10.382, 1.02, 15.887], [2.145, 7.385, 11.994], [7.031, 2.139, 14.087]]}, "structure_after_r2SCAN": {"cell_angstrom": [10.5, 10.5, 29.0], "elements": "O Si Si Si O O O Si O O O Si Si O Si O Si Si Si O Si O O Si O O O Si Si O O O O O Si O O Si O O Si O O O O Si O O Si O O O O Si O Si O O O Si Si O O Si O O O O O O O O O O O O O O O Hf O O O Hf O O O Hf O O Hf O Hf O O O O Hf O O O Hf O O Hf O O Hf Hf Hf O O O Hf O Hf O O O O O Hf Hf Hf Hf O O O Hf Hf O O Hf O O O Hf Hf Hf O Hf O O O O O O O Hg O Hg Hg Lu O O Lu O Lu O Lu O Hg", "tags": "001111000001101110010001101001100011101001111100110101001111100011011110122121111112121212212111211222211221211221212212121221111222122211212221111111111111111111", "positions_angstrom": [[3.377, 3.662, 5.841], [4.443, 4.417, 6.825], [7.396, 6.87, 8.828], [7.305, 9.826, 15.737], [7.593, 6.265, 10.332], [3.645, 6.295, 17.977], [4.053, 10.207, 8.29], [3.452, 9.07, 7.287], [10.32, 10.194, 5.655], [0.429, 7.787, 6.938], [9.6, 4.135, 7.152], [3.77, 0.426, 12.344], [4.982, 0.271, 9.525], [0.727, 4.237, 5.197], [7.286, 6.739, 16.344], [9.798, 7.172, 11.847], [0.811, 6.941, 11.198], [1.226, 7.245, 8.286], [0.24, 4.218, 8.271], [0.536, 2.83, 11.902], [5.361, 7.169, 6.769], [0.87, 9.965, 8.109], [9.397, 2.346, 5.164], [8.442, 6.154, 11.704], [0.858, 1.248, 9.859], [4.699, 8.564, 6.383], [4.403, 1.958, 12.585], [9.644, 3.925, 5.566], [10.428, 0.563, 8.785], [9.003, 4.628, 11.83], [9.09, 0.098, 9.513], [4.219, 6.012, 6.702], [7.773, 5.666, 7.797], [6.551, 6.678, 5.777], [1.619, 1.923, 11.066], [4.374, 4.483, 13.765], [10.083, 3.707, 9.632], [0.819, 9.331, 6.609], [7.357, 10.289, 14.161], [2.749, 7.837, 8.124], [1.814, 3.294, 6.044], [8.233, 8.256, 8.877], [5.003, 1.901, 9.564], [7.638, 6.578, 13.024], [2.043, 4.437, 16.179], [1.157, 3.859, 14.828], [6.019, 4.172, 6.432], [0.948, 5.666, 8.382], [7.893, 9.568, 9.822], [6.485, 10.223, 9.334], [9.992, 1.498, 7.531], [3.895, 10.029, 13.64], [1.41, 1.772, 5.633], [4.189, 3.29, 9.806], [2.364, 9.515, 6.159], [7.235, 5.285, 6.287], [3.127, 7.707, 15.273], [2.715, 2.919, 10.417], [0.747, 7.714, 9.777], [10.38, 4.104, 11.173], [4.01, 2.912, 13.836], [4.112, 3.984, 8.35], [5.928, 7.349, 8.297], [10.37, 1.303, 5.95], [4.81, 4.408, 10.818], [0.825, 5.144, 13.96], [1.483, 3.366, 7.642], [7.871, 9.22, 11.378], [4.416, 10.306, 10.984], [7.63, 8.199, 15.626], [0.926, 5.325, 11.058], [8.346, 4.826, 5.171], [7.229, 9.159, 18.234], [3.65, 4.981, 22.006], [10.649, -0.27, 22.002], [8.975, 1.091, 20.18], [7.149, 7.508, 21.815], [10.695, 6.492, 18.116], [5.404, 6.342, 20.111], [3.704, 7.794, 19.538], [5.262, 3.58, 19.792], [10.334, 1.28, 17.956], [10.244, 9.482, 14.234], [10.65, 3.507, 23.391], [4.176, 1.351, 17.939], [8.898, 2.213, 23.763], [8.574, 5.798, 16.479], [1.9, 0.844, 22.285], [2.748, 3.487, 18.575], [5.399, 7.466, 23.771], [3.65, 3.506, 23.388], [4.607, 2.141, 15.151], [5.401, 0.843, 22.285], [6.052, 6.162, 15.48], [1.978, 8.752, 19.861], [10.754, 3.972, 18.391], [3.648, 2.254, 21.802], [3.264, 2.536, 16.6], [5.383, 1.032, 20.194], [1.903, 4.653, 23.822], [3.65, -0.272, 21.999], [8.9, 6.099, 22.302], [1.899, 2.213, 23.756], [7.205, 4.136, 18.246], [1.822, 5.293, 18.248], [8.9, 9.91, 23.819], [10.65, 4.983, 22.01], [7.139, 7.777, 19.729], [10.649, 8.763, 23.398], [8.872, -0.147, 18.525], [1.954, 6.18, 20.088], [5.4, 2.212, 23.757], [10.642, 2.258, 21.804], [9.05, 5.08, 18.406], [5.4, 4.652, 23.821], [10.696, 7.893, 19.608], [10.641, 7.51, 21.816], [8.897, 7.467, 23.777], [5.822, 10.133, 16.297], [7.148, 2.256, 21.803], [7.158, 1.213, 18.331], [8.899, 0.846, 22.288], [7.14, 2.607, 19.697], [5.402, 6.095, 22.299], [7.151, 3.505, 23.39], [1.861, 1.386, 20.167], [5.409, 8.89, 20.0], [4.613, 4.149, 16.829], [5.544, -0.195, 18.472], [3.65, 8.761, 23.394], [7.152, 4.981, 22.007], [1.901, 9.908, 23.816], [10.576, 2.335, 19.63], [5.399, 9.908, 23.817], [1.897, 7.467, 23.769], [8.902, 4.654, 23.823], [5.417, 5.05, 18.432], [3.696, 2.191, 19.748], [7.15, 8.761, 23.397], [10.486, 9.173, 18.036], [1.9, 6.096, 22.299], [7.151, -0.272, 22.002], [3.647, 7.506, 21.814], [8.919, 8.883, 20.038], [8.771, 6.333, 19.985], [10.57, 2.756, 15.272], [8.577, 0.058, 16.407], [2.403, 2.899, 14.234], [1.348, 8.29, 14.496], [2.199, 0.777, 12.027], [3.548, 5.831, 11.536], [7.101, 4.527, 14.094], [3.75, 9.762, 15.738], [8.914, 3.583, 19.928], [6.703, 6.735, 17.912], [3.958, 5.759, 15.472], [3.962, 9.063, 17.925], [8.477, 8.656, 13.253], [2.241, 0.775, 16.124], [10.625, 0.717, 15.828], [2.146, 7.315, 12.041], [7.21, 1.956, 14.031]]}, "run_times": ["melt and quench of 2 cells with the learned potential PET-MAD, 64 runs (162 atoms): 2,402 to 5,779 s each on 4 vCPUs (AMD EPYC, Intel Xeon).", "r²SCAN relaxation, 122 runs (162 atoms): 155 to 1,559 s each on 16 vCPUs (AMD EPYC, Intel Xeon).", "HSE06 single point, 3 runs (162 atoms): 502 to 911 s each on 16 vCPUs (AMD EPYC, Intel Xeon)."]}